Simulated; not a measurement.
{"formula": "Ca3MgPd3", "space_group": "Cmcm", "property": "surface energy and work function", "of": {"face": "(1 0 0)", "termination": "Ca3MgPd3, with Ca3MgPd3 at 2.14 Å beneath it as cut"}, "method": {"name": "r²SCAN on a slab", "program": "dft", "known_error": "In our r²SCAN tests, work functions were 0.2 eV too low on average and up to 0.7 (37 faces of 16 crystals), and five elements' mean surface energies within 21% of measurement; compounds' are untested."}, "notes": ["The surface stress is rough: in our test on one face of a metal, it went from 0.8 to 1.9 N/m with the mesh and the thickness.", "The cut breaks 18.6 Ca–Pd (3.03 to 3.20 Å), 5.3 Ca–Ca (3.77 Å), 5.3 Ca–Mg (3.42 Å) and 5.3 Mg–Pd (2.63 Å) bonds per nm², for the two new faces together.", "The slab is bare and stoichiometric. A learned potential (PET-OMat) chose its cut and starting positions, from which r²SCAN relaxed it. A reconstruction may have been missed, and no other thickness was tried."], "values": {"surface_energy_J_per_m2": 0.97, "work_function_eV": 3.19, "tensile_surface_stress_averaged_over_directions_N_per_m": 0.7, "outer_atoms_move_out_from_slab_middle_A": {"Ca": {"least": -0.2, "greatest": 0.0}, "Mg": 0.03, "Pd": -0.16}}, "structure": {"cell": {"a": 4.279, "b": 10.675, "c": 14.08}, "sites": [["Ca", "4c", 0, 0.016, 0.25], ["Ca", "8f", 0, 0.294, 0.1071], ["Mg", "4a", 0, 0, 0], ["Pd", "4c", 0, 0.7231, 0.25], ["Pd", "8f", 0, 0.417, 0.5888]], "relaxed_in": "r²SCAN", "starting_structure": "a calculated one from the Alexandria database", "slab": {"atoms": 70, "thickness_A": 10.7, "surface_cell": {"a": 10.68, "b": 14.08, "gamma": 90.0}}}, "ground_state": {"method": "r²SCAN", "program": "dft", "energy_above_hull_meV_per_atom": 0, "magnetic_order": "none"}, "run_times": {"this_property": ["The learned potential PET-OMat, first guess at the structure, which DFT may not use (14 atoms): 9 s on 4 vCPUs (AMD EPYC).", "The learned potential PET-OMat, screening and relaxations of candidate slabs, 3 runs (at most 112 atoms): from 25 s (1 face) to 5.3 min (14 faces) on 16 vCPUs (AMD EPYC), summing to 6.2 min.", "r²SCAN relaxation in a fixed cell, 4 runs (cell with vacuum): from 37 s (28 atoms, 36 k-points, 4 steps) to 90 s (70 atoms, 12 k-points, 5 steps) on 16 vCPUs (Intel Xeon), summing to 3.4 min.", "r²SCAN single point, 8 runs: from 26 s (14 atoms, 845 k-points) to 2.5 min (14 atoms, 744 k-points) on 16 vCPUs (Intel Xeon), summing to 10 min.", "Together these used 5.2 vCPU-hours.", "These runs were for 4 cuts of its faces together."]}}